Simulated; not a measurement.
{"formula": "Fe7C3", "space_group": "Pnma", "property": "the elastic constants, and the bulk, shear and Young's moduli", "method": {"name": "small strains, starting from the crystal as relaxed in rev-vdW-DF2", "program": "VASP 6.6.1", "run_in": "rev-vdW-DF2", "as_run": ["VASP strained the relaxed crystal, in rev-vdW-DF2."], "in_general": "The cell is strained slightly along each independent direction, its atoms are relaxed, and the elastic constants are read from the stresses, in the ground state's own method and magnetic order. The moduli are Hill's means for a dense polycrystal at 0 K. They say how a perfect crystal gives at first, and nothing of when it yields or breaks. Our DFT code, VASP or ABINIT gives the forces and stresses, and our own scripts fit the constants to them. Outside our DFT code they also relax the atoms, and they correct VASP's stress for its cutoff."}, "notes": ["VASP strained the relaxed crystal, in rev-vdW-DF2."], "values": {"bulk_modulus_in_GPa": null, "shear_modulus_in_GPa": null, "Young's_modulus_in_GPa": null}, "structure": {"cell": {"a": 4.49, "b": 6.81, "c": 11.651}, "sites": [["Fe", "4c", 0.0797, 0.25, 0.1276], ["Fe", "4c", 0.2736, 0.25, 0.9119], ["Fe", "4c", 0.2927, 0.25, 0.6988], ["Fe", "8d", 0.0615, 0.0638, 0.3082], ["Fe", "8d", 0.249, 0.5662, 0.0154], ["C", "4c", 0.4691, 0.25, 0.062], ["C", "8d", 0.0411, 0.0266, 0.8531]], "relaxed_in": "rev-vdW-DF2", "starting_structure": "a calculated one from the Materials Project"}, "notes_on_the_results": {"notes": ["Stiffness: no result. A strained cell's calculation didn't finish."]}, "run_times": {"this_calculation": ["The learned potential PET-OMat, finite-difference Hessian to precondition DFT's relaxation, 5 runs (40 atoms): 17 to 20 s each on 4 vCPUs (Intel Xeon), summing to 92 s.", "VASP, rev-vdW-DF2 relaxation in a fixed cell for the elastic constants, unfinished (40 atoms, 308 k-points, spin-polarised): 5.0 h on 32 vCPUs (AMD EPYC).", "Together these used 160 vCPU-hours."]}}